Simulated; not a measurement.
{"formula": "Nb3Mn8Zn", "space_group": "Cm", "property": "orbital make-up of the electronic states", "method": {"name": "r²SCAN, with Löwdin's projections of the states", "program": "our DFT code", "known_error": "In our tests on 61 crystals, our DFT code and VASP agreed within 0.05 eV on a centre and 1 point on a share nine times in ten, but another choice of orbitals often changes a share by 10 to 60% of itself, and typically moves a centre by 0.1 eV, or by 0.3 for an early metal's d and 0.7 for a metal's p."}, "notes": ["Our DFT code projects the states on free atoms' orbitals, made orthogonal by Löwdin's method, and our own script averages over energy, so counts and shares are approximate.", "A shell's centre is the mean energy of the middle 80% of its filled states, over all its element's atoms, and its marks are the means around their 10% and 90% points. Its count includes its share of the bonds, so a formally empty shell has one too.", "In our tests against measurement (in arXiv:1505.05245 and arXiv:2007.11150), r²SCAN put the d states of Zn and Cd 1.6 to 3.2 eV too high.", "Energies are from the Fermi level, and states are counted down to −12 eV, or −17 for Nb 4d and Zn 3d. A shell may have gaps between its marks, so its centre is a mean and needn't be a level. Weight in a distant band can pull a mark far out, and the centre too.", "Densities of states are of both spins, and are converged to about 5%, except beside narrow peaks and in dips. Those at the Fermi level are averaged over about 0.1 eV, so beside a steep edge they take in its tail.", "The rest of the states lies in shells that aren't named, such as most elements' outer s, or in no orbital, as between the atoms. Most metals' empty p shells aren't projected on, so their neighbours' counts and shares take in part of that weight.", "The remaining notes are on the crystal's structure and ground state.", "r²SCAN can give a metal moments that are too large, or that the real one lacks, and can choose the wrong order.", "r²SCAN's large moments on Mn made several metals' volumes over 5% too large in our tests."], "caution": "The crystal's structure or ground state is in some doubt; see the notes after the results.", "structure": {"cell": {"a": 8.385, "b": 5.074, "c": 8.566, "beta": 108.18}, "sites": [["Nb", "2a", 0, 0, 0], ["Nb", "2a", 0.1225, 0, 0.3756], ["Nb", "2a", 0.4931, 0, 0.5043], ["Mn", "2a", 0.0402, 0, 0.681], ["Mn", "2a", 0.3085, 0, 0.9332], ["Mn", "2a", 0.5429, 0, 0.1838], ["Mn", "2a", 0.7994, 0, 0.4354], ["Mn", "4b", 0.2944, 0.2493, 0.6924], ["Mn", "4b", 0.2963, 0.2511, 0.1895], ["Zn", "2a", 0.6207, 0, 0.8794]], "relaxed_in": "r²SCAN", "starting_structure": "a calculated one from the Alexandria database"}, "values": {"filled_shells": {"Nb 4d": {"electrons_per_atom": 4.5, "centre_eV": -2.04, "lower_mark_eV": -4.4, "upper_mark_eV": -0.4}, "Mn 3d": {"electrons_per_atom": 5.7, "centre_eV": -2.78, "lower_mark_eV": -4.3, "upper_mark_eV": -0.8}, "Zn 3d": {"electrons_per_atom": 10.0, "centre_eV": -7.12, "lower_mark_eV": -7.2, "upper_mark_eV": -7.0}}, "states_at_the_fermi_level_per_eV_per_atom": 0.72, "mean_states_per_eV_per_atom_in_ranges_from_the_fermi_level": {"−1.5 to 0 eV": 0.93, "−0.3 to 0 eV": 0.83, "0 to 0.3 eV": 0.77, "0 to 1.5 eV": 1.03}, "shares_at_the_fermi_level_percent": {"Mn 3d": 56, "Nb 4d": 28, "the rest": 16}, "states_at_the_fermi_level_per_eV_per_atom_of_its_element": {"Nb 4d": 0.81, "Mn 3d": 0.61, "Zn 3d": 0.016}}, "ground_state": {"method": "r²SCAN", "program": "our DFT code", "energy_above_hull_meV_per_atom": 104, "magnetic_order": "ferrimagnetic", "kind_of_order_is_decided_in_this_method": false}, "notes_on_the_results": {"notes": ["Within 1.5 eV of the Fermi level the density of states, per eV and atom and averaged over about 0.1 eV, is highest (1.24) at +0.95 eV. Within 1.5 eV of the Fermi level it is lowest (0.72) at the Fermi level.", "The remaining notes are on the crystal's structure and ground state.", "The crystal's relaxation began in space group R3m with 12 atoms in the primitive cell, and didn't keep that symmetry.", "The magnetic order is undecided, since the lowest states are too close to rank with confidence."]}, "run_times": {"this_property": ["Our DFT code, r²SCAN single point with density of states (12 atoms, 320 k-points, 1,800-point k-mesh for the density of states, spin-polarised): 7.7 min on 16 vCPUs (Intel Xeon)."]}}